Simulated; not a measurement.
{"formula": "BaZnIn", "space_group": "P6_3/mmc", "property": "Bader charges", "method": {"name": "r²SCAN, with Bader's analysis of the density", "program": "our DFT code", "known_error": "In our tests on over 100 crystals, our DFT code's and VASP's mean charges of an element differed by 0.01 e in the median, and by about 0.3 e at most, in perchlorates, where our DFT code's match a calculation with all the electrons."}, "notes": ["A Bader charge is not an oxidation state: in a salt it's usually smaller, and in an alloy it also counts how the atoms share the space.", "Our own script averages the atoms' charges, and gives any maximum of the density on a bond between two like atoms of a non-metal or metalloid to those atoms.", "Electrons between the atoms, as in an electride, count as an atom's unless the density has a maximum there."], "values": {"mean_charges_e": {"Ba": 1.2, "Zn": -0.45, "In": -0.75}, "mean_basin_volumes_Å3": {"Ba": 29.4, "Zn": 27.6, "In": 36.4}}, "structure": {"cell": {"a": 4.986, "c": 17.341}, "sites": [["Ba", "2a", 0, 0, 0], ["Ba", "2b", 0, 0, 0.25], ["Zn", "4f", "1/3", "2/3", 0.1251], ["In", "4f", "1/3", "2/3", 0.6332]], "relaxed_in": "r²SCAN", "starting_structure": "a calculated one from the Alexandria database"}, "ground_state": {"method": "r²SCAN", "program": "our DFT code", "energy_above_hull_meV_per_atom": 60, "magnetic_order": "none"}, "run_times": {"this_property": ["Our DFT code, r²SCAN single point with Bader charges (12 atoms, 300 k-points): 43 s on 4 vCPUs (Intel Xeon)."]}}